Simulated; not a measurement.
{"formula": "Cs3AsTe3", "space_group": "C2/m", "property": "electric field gradients and quadrupole couplings", "method": {"name": "r²SCAN+rVV10", "program": "dft", "known_error": "In our tests on 74 crystals, 83 quadrupole couplings of various elements lay typically 10% from the measured ones, and within 25% four times in five, though small ones can be far off."}, "notes": ["The gradients are for atoms at rest. Vzz is the tensor's principal value of largest size. A coupling is the size of eQVzz/h, for the isotope's tabulated quadrupole moment Q (Stone, IAEA, INDC(NDS)-0833, 2021). A site's number counts its element's sites in the structure's order.", "Spin–orbit coupling is left out, which can move the gradients at and beside Te. In our tests it moved some heavy elements' by next to nothing, and Bi's in Bi₂Se₃ by over half.", "The remaining notes are on the crystal's structure and ground state.", "The gap in r²SCAN+rVV10 is typically 20 to 30% too narrow, by our tests."], "caution": "The crystal's structure or ground state is in some doubt; see the notes after the results.", "values": {"sites": {"Cs1": {"Vzz_1e21_V_per_m2": 4.12, "asymmetry": 0.73, "isotope": "133Cs", "quadrupole_coupling_size_MHz": 0.341, "highest_NQR_line_MHz": 0.069}, "Cs2": {"Vzz_1e21_V_per_m2": 3.83, "asymmetry": 0.6, "isotope": "133Cs", "quadrupole_coupling_size_MHz": 0.318, "highest_NQR_line_MHz": 0.066}, "Cs3": {"Vzz_1e21_V_per_m2": -3.85, "asymmetry": 0.66, "isotope": "133Cs", "quadrupole_coupling_size_MHz": 0.32, "highest_NQR_line_MHz": 0.065}, "As": {"Vzz_1e21_V_per_m2": -10.5, "asymmetry": 0.03, "Vzz_axis": "at 60° to its shortest bond (to Te)", "isotope": "75As", "quadrupole_coupling_size_MHz": 79.2, "highest_NQR_line_MHz": 39.6}, "Te1": {"Vzz_1e21_V_per_m2": 61.4, "asymmetry": 0.03}, "Te2": {"Vzz_1e21_V_per_m2": 57.0, "asymmetry": 0.06}}}, "structure": {"cell": {"a": 10.052, "b": 14.561, "c": 9.552, "beta": 95.25}, "sites": [["Cs", "4g", 0, 0.1769, 0], ["Cs", "4h", 0, 0.2247, 0.5], ["Cs", "4i", 0.3663, 0, 0.1416], ["As", "4i", 0.2044, 0, 0.6565], ["Te", "4i", 0.0453, 0, 0.2878], ["Te", "8j", 0.19, 0.3545, 0.2104]], "relaxed_in": "r²SCAN+rVV10", "starting_structure": "a calculated one from the Alexandria database"}, "ground_state": {"method": "r²SCAN+rVV10", "program": "dft", "energy_above_hull_meV_per_atom": 60, "magnetic_order": "none"}, "notes_on_the_results": {"notes": ["By Löwdin's projections, As's p orbital along the axis of Vzz holds 1.17 electrons, and the two across it 0.95 each on average. These counts move charge from anions to cations, so they compare only between sites with like neighbours, and to about 0.03 electron. In our tests such counts followed large changes of a gradient, but not always those of about 10%.", "The remaining notes are on the crystal's structure and ground state.", "Another structure of this formula, one built by analogy with a form of Cs₃SnTe₃, in space group C2/c, lies 52 meV per atom below the crystal."]}, "run_times": {"this_property": ["r²SCAN+rVV10 single point with electric field gradients (14 atoms, 63 k-points): 19 s on 16 vCPUs (Intel Xeon).", "r²SCAN+rVV10 single point (14 atoms, 63 k-points): 24 s on 16 vCPUs (Intel Xeon).", "Together these used 11 vCPU-minutes."]}}